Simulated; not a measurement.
{"fragment": "Co(CO)2", "formula": "CoC2O2", "face": "CoSi₂(111)", "about": "Part of a network of reactions for the thermal atomic layer deposition of CoSi2 on itself. The slab was cut from the crystal at rev-vdW-DF2's lattice (a = 5.349 Å), and is 10.7 Å thick, with its lowest 50% of atoms held and Si outermost. In rev-vdW-DF2 it had the lowest surface energy of 18 endings of 9 low-index faces that aren't polar, each in its smallest cell, at chemical potentials midway between those of the film's equilibria with its two neighbouring solids. In rev-vdW-DF2's tests of this slab with Cl, CO and an adatom, a finer k-mesh than the energies' moved an energy of adsorption by up to 0.02 eV (1.6%), a wider cell (where the site was the same) by 0.01 eV (1.2%), and more held layers by 0.09 eV (7.5%), where the percentages are of those energies' mean size.", "method": "Plane-wave PAW DFT. rev-vdW-DF2 made the structures and vibrations, from starts that learned potentials proposed, and r²SCAN+rVV10, optB88-vdW and RPBE are single points on those structures. optB88-vdW is close kin to rev-vdW-DF2, so their agreement shows little, and RPBE has no dispersion, so it binds large fragments too weakly. A star marks what is adsorbed. Each fragment is alone in its cell on a clean face, where a film that grows is crowded and rough. Energies are electronic, with no zero-point energy unless they say so. The slab is Co36Si72, with its lowest 54 atoms held, in a cell of 1.12 nm² by 27.5 Å, with a dipole correction. Its k-mesh is 2×2 shifted for structures and 3×3 shifted for energies, which are extrapolated from a Gaussian smearing of 0.2 eV. Each energy had a search for lower electronic states. rev-vdW-DF2's also tested for a magnet, and the other methods have spin only where it found one. Free molecules and solids were relaxed in rev-vdW-DF2 too, in cells and meshes of their own, and each method has one cutoff for them and the slab. Atoms count as bonded within 1.22 times the sum of their covalent radii plus 0.1 Å, and hollows of different stacking aren't told apart. Wavenumbers are with the slab held still, so by the reduced mass the stretch of a bond to one of its atoms is too low, by up to about half where that atom is much the lighter.", "search": "The learned potential PET-MAD relaxed 112 starts, which were made by docking it at random sites. It then tried 96 changes to the lowest. Another learned potential relaxed 144 more starts. DFT relaxed 4 of the proposed structures.", "known_errors": ["Against 9 binding energies of H, O and small molecules on Ru, Rh and Ir, derived from measurements, the mean absolute error was 0.33 eV (29% of the mean size) in rev-vdW-DF2, 0.49 (43%) in r²SCAN+rVV10, 0.33 (29%) in optB88-vdW and 0.29 (25%) in RPBE. In rev-vdW-DF2, all of them were too strong. RPBE's error is mostly that of NH₃ and two alkanes, which it binds too weakly or not at all. In rev-vdW-DF2, 7 differences between them of over 0.2 eV (0.61 on average) were 25% off, and 100% had the right sign. So rev-vdW-DF2 missed our pass mark (0.2 eV and 25%, with differences under 50% off and 85% right in sign). Trends between faces are barely tested. No measured case had a halogen, a precursor or a large ligand, or was on Mo or a compound.", "In all 26 whole reactions that were checked against tabulated enthalpies (of metal halides, carbonyls and RuO₄), all four methods put the way from the gaseous precursor to the film too far uphill, by a mean 1.6 to 1.9 eV a molecule (47% to 57% of the mean size). Their spread doesn't show this error, and how it's shared among the steps is unknown.", "A random 75 early fragments were searched again, about three times as hard and from another seed. In rev-vdW-DF2 that found a state over 0.1 eV lower (3% of a mean formation energy) in 6 of them, by at most 0.8 eV. The larger ones among them had had about 50 to 65 starts on PET-MAD, where later ones have 112."], "first_starts_that_became_something_else_on_PET-MAD": {"Co(CO)* + CO*": 1}, "formation_energy_eV": {"reaction": "Co(solid) + 2 CH4(g) + 2 H2O(g) → Co(CO)2* + 6 H2(g)", "rev-vdW-DF2": 2.12, "r²SCAN+rVV10": 2.65, "optB88-vdW": 2.06, "RPBE": 2.75, "range": "0.69 eV, 29% of their mean size (0.59 eV without RPBE)", "signs": "agree"}, "in_rev-vdW-DF2": {"bonded": "Co to 3 Co and 4 Si; C to 1 Co", "bonds_to_the_slab_Å": {"Co1–Si(s)": [2.36, 2.36, 2.37, 2.46], "Co1–Co(s)": [2.46, 2.7, 2.71], "C2–Co(s)": [1.91]}, "own_bonds_Å": {"Co1–C2": 1.93, "C2–O3": 1.18, "Co1–C4": 1.77, "C4–O5": 1.15}, "bader_charge_e": -0.48, "bader_charges_e": {"Co1": 0.12, "C2": 0.67, "O3": -1.09, "C4": 0.92, "O5": -1.1}, "work_function_eV": {"clean": 5.15, "with_it": 5.47}, "d_band_centre_of_the_bonded_atoms_when_clean_eV": -1.26, "largest_move_of_a_slab_atom_Å": 0.2, "wavenumbers_cm-1": "42 66 67 143 178 182 223 341 402 410 451 490 521 1775 2016", "poses_and_their_eV_above_it_on_the_structures_mesh": [["Co to 3 Co and 4 Si; C to 1 Co", 0.0], ["Co to 2 Co and 4 Si", 0.03]], "structure_Å": "Co1 0.00 0.00 0.86; C2 -1.61 -0.93 1.41; O3 -2.12 -1.22 2.43; C4 0.59 0.31 2.50; O5 0.96 0.51 3.57; Si(s) 0.08 0.04 -1.51; Co(s) 0.10 2.22 -0.68; Co(s) 1.97 -1.02 -0.69; Co(s) -1.79 -1.03 -0.49; Si(s) -1.82 1.31 0.11; Si(s) 0.22 -2.23 0.10; Si(s) 2.01 1.16 0.03"}, "run_times": ["a search for a fragment's poses with the learned potential PET-MAD (113 atoms): 1,291 s on 16 vCPUs (AMD EPYC).", "relaxations with a learned potential, and not DFT (113 atoms): 14 s on one shared H100.", "rev-vdW-DF2 relaxation of a slab, 5 runs (108 to 113 atoms): 32 to 330 s each on 16 vCPUs (AMD EPYC).", "rev-vdW-DF2 single point on a slab, with a search for lower electronic states, 4 runs (108 to 113 atoms): 19 to 395 s each on 16 vCPUs (AMD EPYC).", "r²SCAN+rVV10 single point on a slab, with a search for lower electronic states, 2 runs (108 to 113 atoms): 115 to 229 s each on 16 vCPUs (AMD EPYC).", "optB88-vdW single point on a slab, with a search for lower electronic states, 2 runs (108 to 113 atoms): 45 to 81 s each on 16 vCPUs (AMD EPYC).", "RPBE single point on a slab, with a search for lower electronic states, 2 runs (108 to 113 atoms): 34 to 51 s each on 16 vCPUs (AMD EPYC).", "rev-vdW-DF2 force constants of an adsorbate by finite differences in the DFT code (113 atoms): 651 s on 16 vCPUs (AMD EPYC)."]}